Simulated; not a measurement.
{"material": "A free film of wurtzite (P6₃mc) GaN with (11-20) faces, 11 layers of cations thick, at its crystal's own lattice, bare", "series": ["A free film of a compound in the phase wurtzite (P6₃mc) with (11-20) faces, 11 layers of cations thick, at its crystal's own lattice, bare. What changes is the compound.", "A free film of wurtzite (P6₃mc) GaN with (11-20) faces, at its crystal's own lattice, bare. What changes is the thickness."], "method": "Plane-wave PAW DFT in VASP 6.6.1, with static nuclei and a 600 eV cutoff, on a neutral periodic film of Ga22N22 with 14 Å of vacuum and a dipole correction. It was cut from the crystal's r²SCAN+rVV10 structure (indexed on a cell of 3.185, 3.185 and 5.188 Å at 90.0°, 90.0° and 120.0°), with a face of 5.188 × 5.516 Å at 90.0°. Energies are on a 2×3 k-mesh that is shifted off Γ. Levels are on a 4×4 one with Γ, which can miss a band's edge, and so are HSE06's energies, as differences from r²SCAN+rVV10's. One-shot HSE06 is HSE06's energy and levels on r²SCAN+rVV10's orbitals, without self-consistency. There is no vibrational energy, substrate or electrode. The learned potential PET-MAD, with an electrostatic term of ours, relaxed 183 arrangements of a face on 1 cut between the layers of cations, with the inside held, and then 10 whole films. With its steps, r²SCAN+rVV10 relaxed 1 structure. No larger cell was searched, and no other phase unless the film fell into it. Every atom was free, with no symmetry. The other functionals' values are single points on that structure and on its crystal's. By our own marks, a film keeps its phase if at most a twentieth of its middle layers' bonds break, as few are new, and as vectors they lie within 0.28 Å of the crystal's on average. A bond that moves by over 1.2 Å counts as broken.", "known_errors": ["r²SCAN+rVV10's bare surface energies, as means over Wulff shapes, against 17 measured on oxides, nearly all by calorimetry on powders: 28% off on average (our mark is 25%), and 7 are too large in size; the changes between them are 79% off (mark 50%), and 37 of 49 go the right way. This missed our marks. The measurements disagree too: monoclinic ZrO2 has 3.45 J/m² by its heat of solution (Radha et al., 2009), and 1.93 by that of adsorbing water (Drazin and Castro, 2015).", "r²SCAN+rVV10's shifts of the outer atoms, against 18 from diffraction on TiO2, Al2O3, MgO and ZnO: 64% off on average (our mark is 40%), and 12 are too large in size; 16 of 18 have the right sign. This missed our marks.", "The crystals' ionisation energies in HSE06, one-shot or self-consistent, against 9 from photoemission on oxides and GaN: 7% off on average (our mark is 10%), and 3 are too large in size; the changes between them are 71% off (mark 50%), and 24 of 27 go the right way. This missed our marks.", "A search with twice the effort, from another seed, found a lower form, by over 0.02 J/m², in 0 of 40 bare films that keep their phase. The largest gain was 0.00 J/m², or 0% of their mean surface energy.", "The records give the forms so found, but a film with no such start may have missed as much.", "In PBEsol, Quantum ESPRESSO's energies for each area differ from VASP's by 1.1% on average, in 82 of our bare films.", "On average over the 22 of our bare GaN films that had both, one-shot HSE06 differs from self-consistent HSE06 by 0.2% in the energy for each area, +0.15 eV (+2.4%) in the ionisation energy and -0.00 eV (-0.1%) in the gap."], "thickness_at_the_crystal's_density_nm": 1.75, "r²SCAN+rVV10_phase": "Of the 40 bonds that its middle has as cut, it has broken 0, and it has made 0 new. As vectors they lie 0.00 Å from the crystal's. The coordination there is 4.0. So it keeps its phase.", "energies": {"about": "The film's energy over that of its crystal, for the area of its two faces, so it's their mean.", "surface_energy_J_per_m2": {"r²SCAN+rVV10": 2.192, "r²SCAN": 1.963, "PBEsol": 1.864, "LDA": 2.04, "one-shot HSE06": 1.875, "spread_as_percent_of_the_main_value": 15}, "the_compound's_usual_phase": "wurtzite (P6₃mc)", "the_film's_energy_over_that_phase's_crystal_meV_per_cation": {"r²SCAN+rVV10": 355.9, "r²SCAN": 318.8, "PBEsol": 302.7, "LDA": 331.2, "one-shot HSE06": 304.4}}, "r²SCAN+rVV10_stress": {"about": "The film's stress beyond its crystal's, as the mean of its two faces. It's positive where a face would shrink, and x is along the cell's first axis.", "surface_stress_N_per_m": {"xx": -0.83, "yy": -0.76, "xy": -0.01}}, "r²SCAN+rVV10_polarisation": {"cations'_mean_shift_against_the_anions_along_x_y_and_the_normal_A": {"in_the_crystal": [0.64, 0.0, 0.0], "in_the_film's_middle": [0.641, 0.0, 0.0]}, "about_that_shift": "The film's is the crystal's, plus the mean change in each middle cation's offset from the centre of the 5 anions that are its nearest in the unstrained crystal.", "that_shift_in_the_middle_along_the_crystal's_as_percent_of_it": 100}, "levels_eV": {"the_top's_vacuum_over_the_bottom's": {"r²SCAN+rVV10": 0.0, "r²SCAN": 0.0, "PBEsol": 0.0, "LDA": 0.0}, "about_the_edges": "Against the vacuum beside each face. The film's own edges are its last filled and first empty levels, wherever in the film they lie. The crystal's edges are those of the bulk, placed by the mean potential at the middle layers' cations, so they leave out surface states and confinement.", "the_film's_own_edges": {"r²SCAN+rVV10": {"top": {"ionisation_energy": 6.1, "electron_affinity": 3.92}, "bottom": {"ionisation_energy": 6.1, "electron_affinity": 3.92}, "gap": 2.18}, "one-shot HSE06": {"top": {"ionisation_energy": 6.65, "electron_affinity": 3.6}, "bottom": {"ionisation_energy": 6.66, "electron_affinity": 3.6}, "gap": 3.06}}, "the_crystal's_edges": {"r²SCAN+rVV10": {"top": {"ionisation_energy": 6.09, "electron_affinity": 3.81}, "bottom": {"ionisation_energy": 6.09, "electron_affinity": 3.81}, "gap": 2.28}, "one-shot HSE06": {"top": {"ionisation_energy": 6.64, "electron_affinity": 3.48}, "bottom": {"ionisation_energy": 6.64, "electron_affinity": 3.48}, "gap": 3.16}}}, "r²SCAN+rVV10_structure": {"about": "Coordinations are Hoppe's effective ones, with their weighted bond lengths. An anion's charge is Bader's, with its hydrogens'. A face's anions are those down to 1.2 Å under its outer layer of cations.", "space_group_within_0.05_A": "Pmc2_1", "its_cut_leaves_two_like_faces": true, "the_crystal": {"coordination": 4.0, "bond_A": 1.949, "bader_charge_e": 1.62, "anions": ["2 N on 4 cations at 1.95 Å, -1.62 e"]}, "layers_of_cations_from_the_top": {"coordination": [3.0, 4.0, 4.0, 4.0, 4.0, 4.0, 4.0, 4.0, 4.0, 4.0, 3.0], "bond_A": [1.869, 1.945, 1.954, 1.947, 1.948, 1.948, 1.948, 1.947, 1.954, 1.945, 1.869], "bader_charge_e": [1.52, 1.62, 1.61, 1.62, 1.62, 1.62, 1.62, 1.62, 1.61, 1.62, 1.52]}, "spacings_between_them_A": [1.336, 1.657, 1.572, 1.597, 1.59, 1.59, 1.597, 1.572, 1.657, 1.336], "their_changes_from_the_crystal's_percent": [-16.1, 4.1, -1.3, 0.3, -0.2, -0.2, 0.3, -1.3, 4.1, -16.1], "each_face's_anions_and_any_foreign_ones_inside": {"top": ["2 N on 3 cations at 1.87 Å, -1.53 e"], "bottom": ["2 N on 3 cations at 1.87 Å, -1.53 e"]}, "cell_A": [[5.188, 0.0, 0.0], [0.0, 5.516, 0.0], [0.0, 0.0, 29.9]], "fractional_positions": {"N": "0.8746 0.6714 0.7665; 0.3746 0.3327 0.7665; 0.8768 0.1684 0.7132; 0.3768 0.8356 0.7132; 0.8792 0.6702 0.6598; 0.3792 0.3336 0.6598; 0.8785 0.1685 0.6064; 0.3785 0.8353 0.6064; 0.8789 0.6687 0.5532; 0.3789 0.3351 0.5532; 0.8789 0.1685 0.5000; 0.3789 0.8352 0.5000; 0.8790 0.6687 0.4468; 0.3790 0.3351 0.4468; 0.8786 0.1684 0.3936; 0.3786 0.8353 0.3936; 0.3794 0.3335 0.3402; 0.8794 0.6702 0.3402; 0.3771 0.8355 0.2868; 0.8770 0.1682 0.2868; 0.3749 0.3326 0.2335; 0.8749 0.6713 0.2335", "Ga": "0.0248 0.3683 0.7593; 0.5248 0.6357 0.7593; 0.0008 0.8380 0.7146; 0.5008 0.1659 0.7146; 0.0023 0.3362 0.6592; 0.5023 0.6675 0.6592; 0.0018 0.8351 0.6066; 0.5018 0.1686 0.6066; 0.5024 0.6683 0.5532; 0.0024 0.3355 0.5532; 0.0024 0.8353 0.5000; 0.5024 0.1685 0.5000; 0.5025 0.6683 0.4468; 0.0025 0.3355 0.4468; 0.5020 0.1686 0.3934; 0.0019 0.8351 0.3934; 0.5025 0.6674 0.3408; 0.0025 0.3361 0.3408; 0.5011 0.1658 0.2854; 0.0011 0.8379 0.2854; 0.5251 0.6356 0.2407; 0.0251 0.3682 0.2407"}}, "run_times": ["a crystal's r²SCAN+rVV10 relaxation in VASP, with steps from PET-MAD (4 atoms): 391 s on 8 vCPUs (AMD EPYC).", "a search of the faces with the learned potential PET-MAD, 2 runs (44 atoms): 112 to 144 s each on 16 vCPUs (AMD EPYC, Intel Xeon).", "a film's r²SCAN+rVV10 relaxation in VASP, with steps from PET-MAD (44 atoms): 1,416 s on 16 vCPUs (AMD EPYC).", "a film's single points in VASP, in r²SCAN+rVV10, r²SCAN, PBEsol and the LDA, with Bader's charges by critic2 (44 atoms): 1,413 s on 16 vCPUs (AMD EPYC).", "a film's one-shot HSE06 single point in VASP, after one in r²SCAN+rVV10 (44 atoms): 1,743 s on 32 vCPUs (AMD EPYC).", "a crystal's single points in VASP, in r²SCAN+rVV10, r²SCAN, PBEsol and the LDA, with Bader's charges by critic2, 2 runs (4 atoms): 211 to 286 s each on 8 vCPUs (AMD EPYC).", "a crystal's one-shot HSE06 single point in VASP, after one in r²SCAN+rVV10, 2 runs (4 atoms): 320 to 599 s each on 8 vCPUs (AMD EPYC)."]}